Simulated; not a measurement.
{"formula": "BaSn2Sb2", "space_group": "I4/mmm", "property": "electric field gradients and quadrupole couplings", "method": {"name": "r²SCAN+rVV10", "program": "dft", "known_error": "In our tests on 74 crystals, 83 quadrupole couplings of various elements lay typically 10% from the measured ones, and within 25% four times in five, though small ones can be far off."}, "notes": ["The gradients are for atoms at rest. Vzz is the tensor's principal value of largest size. A coupling is the size of eQVzz/h, for the isotope's tabulated quadrupole moment Q (Stone, IAEA, INDC(NDS)-0833, 2021).", "Spin–orbit coupling is left out, which can move the gradients at and beside Sn and Sb. In our tests it moved some heavy elements' by next to nothing, and Bi's in Bi₂Se₃ by over half."], "caution": "Some of these results are doubtful; see the notes after them.", "values": {"sites": {"Ba": {"Vzz_1e21_V_per_m2": -7.66, "asymmetry": 0.0, "isotope": "137Ba", "quadrupole_coupling_size_MHz": 43.7, "highest_NQR_line_MHz": 21.9}, "Sn": {"Vzz_1e21_V_per_m2": -11.5, "asymmetry": 0.0}, "Sb": {"Vzz_1e21_V_per_m2": -23.8, "asymmetry": 0.0, "Vzz_axis": "along c", "isotope": "121Sb", "quadrupole_coupling_size_MHz": 313, "highest_NQR_line_MHz": 93.8}}}, "structure": {"cell": {"a": 5.773, "c": 9.837}, "sites": [["Ba", "2a", 0, 0, 0], ["Sn", "4e", 0, 0, 0.3505], ["Sb", "4d", 0, 0.5, 0.25]], "relaxed_in": "r²SCAN+rVV10", "starting_structure": "a calculated one from the Alexandria database"}, "ground_state": {"method": "r²SCAN+rVV10", "program": "dft", "energy_above_hull_meV_per_atom": 91, "magnetic_order": "none"}, "notes_on_the_results": {"notes": ["By Löwdin's projections, Sb's p orbital along the axis of Vzz holds 1.38 electrons, and the two across it 1.05 each on average. These counts move charge from anions to cations, so they compare only between sites with like neighbours, and to about 0.03 electron. In our tests such counts followed large changes of a gradient, but not always those of about 10%.", "At Ba and Sn, a coarser mesh of k-points may change the gradient by up to a quarter, or by 0.04 × 10²¹ V/m² where it is small.", "The remaining notes are on the crystal's structure and ground state.", "Another structure of this formula, one from Alexandria in space group R-3m, lies 89 meV per atom below the crystal."]}, "run_times": {"this_property": ["r²SCAN+rVV10 single point with electric field gradients (5 atoms, 2,400 k-points): 13 s on 16 vCPUs (Intel Xeon).", "r²SCAN+rVV10 single point with electric field gradients (5 atoms, 1,152 k-points): 15 s on 4 vCPUs (Intel Xeon).", "r²SCAN+rVV10 single point (5 atoms, 600 k-points): 13 s on 4 vCPUs (Intel Xeon).", "Together these used 5.3 vCPU-minutes."]}}